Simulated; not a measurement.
{"title": "Pd dissolved in WC", "series": ["Guests in WC, between the sites", "Guests in WC, on the C site", "Guests in WC, on the W site", "Pd in conducting carbides, between the sites", "Pd in conducting carbides, on a metal's site", "Pd in conducting carbides, on a non-metal's site"], "method": "Plane-wave PAW DFT in our DFT code, in a neutral periodic cell of the ideal crystal, of fixed size, at 0 K, with no zero-point energy or spin–orbit coupling. The learned potential PET-OMat-S 1.0 proposed starting structures, and gives none of the values. r²SCAN relaxed them with quicker settings: a 2×2×2 k-mesh, a smearing of 0.2 eV, coarser grids, larger cores for a host's late metals, and plane waves that fade out around 390 eV. r²SCAN's energies are single points at those structures, on a 6×6×6 mesh (interpolated from a coarser one) with that cutoff at 390 eV and a search for lower electronic and magnetic states, and are extrapolated from a smearing of 0.1 eV to none. PBEsol, RPBE and optB86b-vdW gave single points on the coarse mesh, with spin only where r²SCAN has moments and with those structures stretched to each one's own lattice, and take r²SCAN's correction for the mesh.", "definitions": "A solution energy is that of putting one guest atom in the crystal, and is positive where that costs energy. The guest comes from face-centred cubic Pd. A removed host atom goes to a reservoir at either of two limits. Each is where the host meets that pure element (body-centred cubic W; diamond) or, if that comes first, where the other element's vacancies cost nothing. Each method has its own limits, which are named as in r²SCAN. These are outer bounds, which ignore antisites, the host's other compounds and any that the guest would form. A relaxation volume is by how much the defect would swell the crystal at a fixed shape (which the bulk modulus also assumes), from the cell's pressure. The strain energy is roughly what that swelling would take off the solution energy, and hasn't been taken off. A route's highest saddle includes the making of any vacancy, and so is its activation energy in equilibrium, along its easiest direction. Routes and sites that aren't listed aren't compared, and may be lower.", "known_errors": "These solution energies haven't been checked against measurements. Interstitials' barriers in compounds haven't been checked against measurements. In compounds, activation energies were on average 51% off the measured ones, and 9 of 10 were too high. That misses our mark for the values. In tests, a final mesh 1.6 times as dense moved 9 solution energies by 0.03 eV on average (0.9% of their size, and 0.06 eV at most). Cells of twice the size moved 15 solution energies by 0.05 eV on average (1.4% of their size, and 0.19 eV at most). VASP in our DFT code's place moved 9 solution energies by 0.01 eV on average (0.3% of their size, and 0.03 eV at most).", "doubts": ["Some of these results are doubtful; see the notes after them."], "host": {"name": "WC", "structure": "WC type", "space_group": "P-6m2 (187)", "r²SCAN lattice constants, Å": [2.913, 2.913, 2.836], "r²SCAN bulk modulus, GPa": 404, "supercell": "128 sites, at least 11.34 Å from their images", "formation energy, eV per atom": {"r²SCAN": -0.23, "PBEsol": -0.25, "RPBE": -0.2, "optB86b-vdW": -0.25}, "r²SCAN mean Bader charges, e": {"W": 1.49, "C": -1.49}, "r²SCAN chemical potentials, in eV from the pure elements'": {"W-rich": {"W": 0.0, "C": -0.46}, "C-rich": {"W": -0.46, "C": 0.0}}}, "sites": {"on the W site": {"solution energy, eV": {"against pure W": {"r²SCAN": 3.73, "PBEsol": 3.6, "RPBE": 3.56, "optB86b-vdW": 3.63}, "W-rich": {"r²SCAN": 3.73, "PBEsol": 3.6, "RPBE": 3.56, "optB86b-vdW": 3.63}, "C-rich": {"r²SCAN": 3.27, "PBEsol": 3.1, "RPBE": 3.15, "optB86b-vdW": 3.14}}, "agreement": "r²SCAN, PBEsol, RPBE and optB86b-vdW put its value against pure W from 3.56 to 3.73 eV, a spread of 5% of r²SCAN's value.", "in r²SCAN": {"guest's nearest atoms' distances, Å": {"C": [2.29, 2.29, 2.3, 2.3, 2.3, 2.3], "W": [2.82, 2.82, 2.91, 2.91, 2.91, 2.91, 2.91, 2.91]}, "guest's Bader charge, e": 0.18, "guest's Bader volume, Å³": 13.2, "guest's moment, μB": 0.0, "relaxation volume, Å³": 0.8, "those distances in the perfect crystal, Å": {"C": [2.2, 2.2, 2.2, 2.2, 2.2, 2.2], "W": [2.84, 2.84]}, "guest's distance from the site, Å": 0.0, "largest move of a host atom, Å": 0.1, "strain energy of the fixed cell, eV": 0.0, "atoms around the guest (x y z from it, Å)": "C 1.53 -0.88 1.46; C 1.53 -0.88 -1.46; C 0.00 1.78 1.46; C 0.00 1.78 -1.46; C -1.54 -0.89 1.46; C -1.54 -0.89 -1.46; W 0.00 0.00 2.82; W 0.00 0.00 -2.82; W 2.91 -0.02 0.00; W 1.47 -2.51 0.00; W 1.43 2.53 0.00; W -1.47 -2.51 0.00; W -1.44 2.53 0.00; W -2.91 -0.02 0.00"}}, "on the C site": {"solution energy, eV": {"against pure C": {"r²SCAN": 8.02, "PBEsol": 7.93, "RPBE": 7.77, "optB86b-vdW": 7.82}, "W-rich": {"r²SCAN": 7.56, "PBEsol": 7.44, "RPBE": 7.36, "optB86b-vdW": 7.33}, "C-rich": {"r²SCAN": 8.02, "PBEsol": 7.93, "RPBE": 7.77, "optB86b-vdW": 7.82}}, "agreement": "r²SCAN, PBEsol, RPBE and optB86b-vdW put its value against pure C from 7.77 to 8.02 eV, a spread of 3% of r²SCAN's value.", "in r²SCAN": {"guest's nearest atoms' distances, Å": {"W": [2.38, 2.38, 2.38, 2.38, 2.38, 2.38], "C": [2.82, 2.83, 2.94, 2.94, 2.94, 2.94, 2.94, 2.94]}, "guest's Bader charge, e": -0.66, "guest's Bader volume, Å³": 13.3, "guest's moment, μB": 0.0, "relaxation volume, Å³": 14.0, "those distances in the perfect crystal, Å": {"W": [2.2, 2.2, 2.2, 2.2, 2.2, 2.2], "C": [2.84, 2.84]}, "guest's distance from the site, Å": 0.0, "largest move of a host atom, Å": 0.19, "strain energy of the fixed cell, eV": 0.18, "atoms around the guest (x y z from it, Å)": "W -1.59 0.92 1.52; W 0.00 -1.84 1.52; W 1.59 0.92 1.52; W -1.59 0.92 -1.52; W 1.59 0.92 -1.52; W 0.00 -1.84 -1.52; C 0.00 0.00 2.82; C 0.00 0.00 -2.83; C 1.44 -2.56 0.00; C 2.94 0.03 0.00; C -2.94 0.03 0.00; C -1.50 2.53 0.00; C -1.44 -2.56 0.00; C 1.49 2.53 0.00"}}, "added, as an interstitial": {"solution energy, eV": {"r²SCAN": 11.58, "PBEsol": 11.22, "RPBE": 11.17, "optB86b-vdW": 11.29}, "agreement": "r²SCAN, PBEsol, RPBE and optB86b-vdW put it from 11.17 to 11.58 eV, a spread of 4% of r²SCAN's value.", "in r²SCAN": {"form": "The guest lies off the sites, 1.68 Å from the nearest.", "guest's nearest atoms' distances, Å": {"C": [1.93, 1.94, 1.94], "W": [2.4, 2.4, 2.4, 2.4, 2.4, 2.4]}, "guest's Bader charge, e": -0.59, "guest's Bader volume, Å³": 11.5, "guest's moment, μB": 0.0, "relaxation volume, Å³": 21.7, "atoms around the guest (x y z from it, Å)": "C -1.67 0.97 0.00; C 0.01 -1.94 0.00; C 1.68 0.96 0.00; W -1.61 -0.94 -1.51; W -1.61 -0.94 1.51; W 0.01 1.86 -1.51; W 0.01 1.86 1.51; W 1.62 -0.93 -1.51; W 1.62 -0.93 1.51; C -1.47 0.85 -2.84; C -1.47 0.85 2.84; C 0.00 -1.71 -2.84; C 0.00 -1.71 2.84; C 1.48 0.85 -2.84; C 1.48 0.85 2.84; C -2.95 -1.71 0.00; C 0.00 3.41 0.00; C 2.96 -1.71 0.00", "strain energy of the fixed cell, eV": 0.45}}}, "compared": {"W-rich": {"lowest of these sites": {"r²SCAN": "W site", "PBEsol": "W site", "RPBE": "W site", "optB86b-vdW": "W site"}, "each route's highest saddle over the guest on its lowest site, eV": {"as an interstitial": {"r²SCAN": 9.68, "PBEsol": 9.27, "RPBE": 9.23, "optB86b-vdW": 9.28}, "by W vacancies": {"r²SCAN": 9.5, "PBEsol": 9.9, "RPBE": 8.99, "optB86b-vdW": 9.57}, "by C vacancies": {"r²SCAN": 9.14, "PBEsol": 8.85, "RPBE": 8.57, "optB86b-vdW": 8.7}}, "lowest of these routes": {"r²SCAN": "by C vacancies", "PBEsol": "by C vacancies", "RPBE": "by C vacancies", "optB86b-vdW": "by C vacancies"}}, "C-rich": {"lowest of these sites": {"r²SCAN": "W site", "PBEsol": "W site", "RPBE": "W site", "optB86b-vdW": "W site"}, "each route's highest saddle over the guest on its lowest site, eV": {"as an interstitial": {"r²SCAN": 10.14, "PBEsol": 9.76, "RPBE": 9.64, "optB86b-vdW": 9.77}, "by W vacancies": {"r²SCAN": 9.04, "PBEsol": 9.4, "RPBE": 8.58, "optB86b-vdW": 9.08}, "by C vacancies": {"r²SCAN": 10.52, "PBEsol": 10.32, "RPBE": 9.79, "optB86b-vdW": 10.18}}, "lowest of these routes": {"r²SCAN": "by W vacancies", "PBEsol": "by W vacancies", "RPBE": "by W vacancies", "optB86b-vdW": "by W vacancies"}}}, "notes_on_the_results": {"doubts": ["The route by C vacancies has doubts, which its own record lists."]}, "run_times": ["r²SCAN relaxation of the perfect supercell, in our DFT code (128 atoms): 47 s on 16 vCPUs (AMD EPYC).", "r²SCAN single points at the full cutoff, on the fine mesh with a search for lower electronic states, and on the coarse mesh, in our DFT code, 7 runs (128 to 129 atoms): 577 to 1,459 s each on 16 vCPUs (AMD EPYC, Intel Xeon).", "single points in PBEsol, RPBE, optB86b-vdW, in our DFT code, 4 runs (128 to 129 atoms): 96 to 611 s each on 8 vCPUs (AMD EPYC, Intel Xeon).", "relaxations of a reference crystal or molecule in each functional, in our DFT code, 8 runs (1 to 8 atoms): 4 to 17 s each on 8 vCPUs (AMD EPYC, Intel Xeon).", "a search for single sites' forms with the learned potential PET-OMat-S 1.0, which only proposes structures, 2 runs (128 atoms): 81 to 91 s each on 4 vCPUs (AMD EPYC).", "r²SCAN relaxations of one site, in our DFT code, 2 runs (128 atoms): 73 to 76 s each on 8 vCPUs (AMD EPYC).", "a search for forms and paths with the learned potential PET-OMat-S 1.0, which only proposes structures (129 atoms): 4,470 s on 8 vCPUs (AMD EPYC).", "a stretch of the search for the lowest path, which is many r²SCAN relaxations and elastic bands, in our DFT code, 3 runs (129 atoms): 3 to 3,211 s each on 16 vCPUs (AMD EPYC, Intel Xeon)."]}